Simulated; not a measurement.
{"material": "amorphous Si₀.₉Zr₀.₁O₂ on GaAs", "family": "amorphous insulators on silicon, germanium and other cubic channels", "design": {"channel": "GaAs", "host": "Si", "guest": "Zr", "share": 0.1, "nitrogen": 0}, "what": "band alignment of amorphous Si₀.₉Zr₀.₁O₂ and GaAs(001), as the mean of 10 stacks", "method": "A stack is periodic, with two abrupt interfaces on GaAs(001), and has no native oxide, interlayer, hydrogen or fixed charge. Both of the channel's faces end in Ga. The insulator has just enough extra anions to take the electrons of the faces' cut bonds. The insulator was melted and quenched between the faces by the learned potential PET-MAD, with every mass set to 25 u, under restraints that keep the channel whole, its back bonds free of anions, the anions apart and the film unpolarised. Then r²SCAN relaxed it for up to about eight steps at one k-point, with the channel's inner planes held, and lined up the two sides by the potentials at their atoms. The insulator's edges are medians over 6 cells of the glass alone, which PET-MAD quenched and r²SCAN relaxed. They are from PBE0 with 1/ε∞ of exact exchange, in one snapshot of PET-MAD's zero-point and 300 K vibrations. The channel's edges are HSE06's at r²SCAN's lattice, with the valence edge raised as spin–orbit coupling raises r²SCAN's. The code is our DFT code, but for the channel's lattice and spin–orbit shift and the glass's ε∞, which are VASP's. The optical permittivity is from r²SCAN in VASP.", "check_against_measurements": {"summary": "This method failed its check, against internal photoemission from one group on 12 channels and photoemission from seven groups on silicon. Between channels, a change in the insulator's conduction edge over the channel's valence edge was 0.68 eV off (root mean square), where 0.5 was allowed and predicting no change gives 0.70. A change of insulator was 0.69 eV off for electrons, against 0.64, and 0.87 for holes, against 0.92. Without silica, both were about twice as far off as predicting no change. Against internal photoemission, the conduction edges of insulators other than silica lay 0.5 eV too low on silicon, on average, and 0.5 eV too high on germanium. Barriers for holes were 0.7 eV too high on average, and Al₂O₃'s and HfO₂'s on silicon 0.9 to 2.3 eV too high. Nine of the alloy channels weren't compared, SiGe among them. The channel's gap, which the barrier for electrons subtracts, is unchecked, as are the density, the permittivity and the bonds.", "properties": {}}, "caveats": ["The potential feels no long-range field, and it sets where the ions near the interface end up, and so the interface's dipole. Melting eight pairs again in r²SCAN moved their mean barriers by up to 0.7 eV, and the standard errors leave that out.", "A stack has a gap if r²SCAN gives it over 0.3 eV at its one k-point. The others are averaged in, and the mean is unsound if they are the majority.", "By our own rule, a cell is partly crystallised if its cations' strongest Bragg peak is over half a perfect crystal's. Glassy ones have 0.15 to 0.4 of it, and some lie between.", "The hybrid's gaps of these glasses can miss those of real films by about 2 eV either way. Silica's is 9.9 eV against a measured 8.9 (Afanas'ev and Stesmans, 2000)."], "percent_of_stacks_with_a_gap": 90.0, "channel_gap_ev": 1.231, "values": {"electron_barrier_ev": 3.791, "hole_barrier_ev": 4.368, "insulator_gap_ev": 9.391, "density_g_cm3": 2.468, "optical_permittivity": 2.275}, "standard_errors_of_sampling": {"electron_barrier_ev": 0.237, "hole_barrier_ev": 0.232, "insulator_gap_ev": 0.097, "density_g_cm3": 0.035, "optical_permittivity": 0.019}, "standard_deviation_between_stacks_ev": 0.717, "with_the_glass_edges_from": {"r2scan": {"electron_barrier_ev": 2.609, "hole_barrier_ev": 1.962}, "hse06": {"electron_barrier_ev": 2.954, "hole_barrier_ev": 2.807}, "dielectric_dependent_pbe0_at_rest": {"electron_barrier_ev": 3.939, "hole_barrier_ev": 4.549}}, "partly_crystallised_but_counted_with_the_rest": {"stacks": "0 of 10", "cells_of_the_glass": "0 of 6"}, "definitions": "The barrier for holes is the channel's valence edge less the insulator's, and that for electrons is the insulator's conduction edge less the channel's. By our own rule, the glass's valence edge passes over one filled level for every 20 anions, which in oxides usually puts it 0.2 to 0.7 eV under the highest, and with nitrogen can put it further. Its conduction edge passes over up to as many empty levels that are spread over fewer than ten atoms.", "run_times": ["r²SCAN and HSE06 on the channel's crystal in our DFT code (8 atoms): 46 s on 16 vCPUs (Intel Xeon).", "melt, quench and vibrations of the glass with PET-MAD, 6 runs (114 atoms): 2,374 to 2,482 s each on 4 vCPUs (AMD EPYC).", "r²SCAN relaxation of the glass in our DFT code, 6 runs (114 atoms): 124 to 277 s each on 16 vCPUs (AMD EPYC, Intel Xeon).", "levels of the glass in our DFT code, once with HSE06 and twice with dielectric-dependent PBE0, 6 runs (114 atoms): 188 to 464 s each on 16 vCPUs (AMD EPYC, Intel Xeon).", "melt and quench of the insulator on the channel with PET-MAD, 10 runs (244 atoms): 585 to 1,295 s each on 16 vCPUs (AMD EPYC, Intel Xeon).", "r²SCAN relaxation of the stack in our DFT code, 10 runs (244 atoms): 261 to 763 s each on 16 vCPUs (AMD EPYC, Intel Xeon)."]}